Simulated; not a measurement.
{"material": "amorphous Hf₀.₈Y₀.₂O₁.₃₈N₀.₃₅ on GaN", "family": "amorphous insulators on GaN and silicon carbide", "design": {"channel": "GaN", "host": "Hf", "guest": "Y", "share": 0.2, "nitrogen": 0.2}, "what": "one cell of amorphous Hf₀.₈Y₀.₂O₁.₃₈N₀.₃₅", "formula": "Hf30Y7N13O51", "method": "Quenched from the melt with the learned potential PET-MAD, which also gave the vibrations, and relaxed with its cell in r²SCAN (our DFT code). The gap with vibrations is from one snapshot, so its difference from the gap at rest is noisy. A gap is at Γ. It passes over one filled level for every 20 anions, and up to as many empty ones that are spread over fewer than ten atoms. The optical permittivity is from r²SCAN in VASP.", "check_against_measurements": {"summary": "Barriers for holes were compared with 18 photoemission values from three groups, mostly of simple oxides on GaN. A change of insulator within one group's values was 0.63 eV off, against 1.03 eV for predicting no change, but among the metal oxides alone it was hardly better than predicting no change. Barriers for electrons failed the same check (1.6 eV off, no better than no change), and oxynitrides, the interface's own dipole and the other properties are unchecked.", "properties": {"barrier for holes": {"bar": "missed, with an error in a change of 0.63 eV, where 0.5 was allowed and predicting no change gives 1.03", "least_change_taken_as_resolved": "0.65 eV"}}, "failed": {"barrier for electrons": "an error in a change of 1.63 eV, against a bar of 0.50 and 1.60 for predicting no change"}}, "known_limit": "Against 12 measured cases on GaN and SiC, ten of this method's conduction edges were within about 0.8 eV, as often high as low. MgO's was about 3 eV too low, and that of an oxide of Al and Ti 1.5 eV too high. So a change in the barrier for electrons between insulators was no better than predicting none.", "caveats": ["By our own rule, a cell is partly crystallised if its cations' strongest Bragg peak is over half a perfect crystal's. Glassy ones have 0.15 to 0.4 of it, and some lie between.", "The hybrid's gaps of these glasses can miss those of real films by about 2 eV either way. Silica's is 9.9 eV against a measured 8.9 (Afanas'ev and Stesmans, 2000), and MgO's barriers on GaN are 2.3 eV for holes and 0.1 for electrons, against a measured 1.2 and 2.8 (Supardan and colleagues, 2019)."], "quench_ps": 13.8, "partly_crystallised": false, "density_g_cm3": 8.832, "optical_permittivity_zz": 4.822, "gap_ev": {"r2scan": 3.84, "hse06": 4.739, "dielectric_dependent_pbe0": 5.13, "dielectric_dependent_pbe0_with_vibrations": 4.888}, "cations": {"Hf": {"anions_around": 6.233, "median_bond_angstrom": 2.116}, "Y": {"anions_around": 7.571, "median_bond_angstrom": 2.397}}, "largest_force_left_ev_angstrom": 0.046, "structure_from_learned_potential": {"lattice_angstrom": [[10.956, 0.0, 0.0], [0.0, 10.956, 0.0], [0.0, 0.0, 10.956]], "sites_fractional": [["O", 0.0995, 0.0338, 0.4328], ["O", 0.6289, 0.884, 0.6527], ["O", 0.481, 0.1887, 0.0762], ["O", 0.5215, 0.7597, 0.3554], ["Hf", 0.6561, 0.8231, 0.4802], ["N", 0.6913, 0.2931, 0.9209], ["O", 0.0031, 0.6946, 0.0341], ["O", 0.8651, 0.6553, 0.5386], ["N", 0.5014, 0.2846, 0.569], ["Hf", 0.3354, 0.2142, 0.653], ["Hf", 0.3315, 0.4606, 0.7563], ["O", 0.7249, 0.4738, 0.3993], ["O", 0.6169, 0.9019, 0.8793], ["Hf", 0.6179, 0.4421, 0.5634], ["O", 0.4847, 0.4304, 0.9796], ["O", 0.7351, 0.2664, 0.5373], ["Hf", 0.2805, 0.9771, 0.504], ["O", 0.8346, 0.7359, 0.7696], ["O", 0.9781, 0.0116, 0.1284], ["O", 0.8884, 0.603, 0.2417], ["Hf", 0.1856, 0.5224, 0.5051], ["Y", 0.1133, 0.2408, 0.4608], ["O", 0.6861, 0.7688, 0.1117], ["Hf", 0.2765, 0.9072, 0.9832], ["O", 0.6275, 0.6498, 0.8982], ["Hf", 0.6044, 0.128, 0.5594], ["Hf", 0.851, 0.3458, 0.0101], ["Y", 0.5042, 0.0532, 0.2491], ["N", 0.1729, 0.5508, 0.1483], ["O", 0.7535, 0.4536, 0.6967], ["Y", 0.6144, 0.0979, 0.9475], ["N", 0.1081, 0.8426, 0.5838], ["O", 0.1335, 0.8886, 0.863], ["Hf", 0.7753, 0.2493, 0.3478], ["Hf", 0.3577, 0.7837, 0.2525], ["O", 0.59, 0.9927, 0.4292], ["Hf", 0.3494, 0.5037, 0.0858], ["Hf", 0.2103, 0.7653, 0.7243], ["Hf", 0.4175, 0.3277, 0.3959], ["Y", 0.6679, 0.6217, 0.2434], ["O", 0.4435, 0.6612, 0.1212], ["Hf", 0.062, 0.6868, 0.208], ["N", 0.19, 0.0678, 0.0302], ["O", 0.0593, 0.6324, 0.3964], ["Hf", 0.9045, 0.5182, 0.408], ["Hf", 0.4685, 0.9129, 0.7485], ["Hf", 0.0063, 0.0267, 0.9493], ["Hf", 0.5298, 0.7722, 0.9921], ["N", 0.3278, 0.2816, 0.8216], ["O", 0.0288, 0.3856, 0.0509], ["O", 0.4626, 0.4357, 0.2251], ["O", 0.9623, 0.3525, 0.3437], ["N", 0.2835, 0.6083, 0.639], ["O", 0.2938, 0.666, 0.3825], ["O", 0.782, 0.7971, 0.3556], ["O", 0.8589, 0.9149, 0.5711], ["N", 0.376, 0.7902, 0.8637], ["N", 0.3116, 0.9504, 0.3211], ["O", 0.0755, 0.6305, 0.783], ["O", 0.434, 0.8976, 0.1055], ["Hf", 0.6334, 0.4684, 0.8721], ["Hf", 0.782, 0.911, 0.7623], ["O", 0.1998, 0.8196, 0.1407], ["O", 0.3186, 0.1705, 0.4463], ["Hf", 0.5886, 0.3362, 0.1313], ["N", 0.2459, 0.3688, 0.5995], ["O", 0.9287, 0.1977, 0.9266], ["Y", 0.8147, 0.6997, 0.9706], ["O", 0.6954, 0.4936, 0.0824], ["O", 0.0168, 0.8512, 0.2968], ["O", 0.4083, 0.0384, 0.8886], ["O", 0.969, 0.1932, 0.5901], ["O", 0.4411, 0.0565, 0.6288], ["O", 0.4617, 0.4936, 0.465], ["O", 0.0115, 0.4766, 0.5697], ["O", 0.5131, 0.4796, 0.7285], ["O", 0.2737, 0.3276, 0.1006], ["O", 0.7738, 0.2913, 0.1686], ["O", 0.2571, 0.5249, 0.9139], ["Hf", 0.0231, 0.0193, 0.6152], ["Hf", 0.0742, 0.5453, 0.9582], ["O", 0.6915, 0.0997, 0.7283], ["N", 0.5766, 0.2422, 0.3187], ["O", 0.6585, 0.035, 0.1279], ["N", 0.887, 0.501, 0.8915], ["Hf", 0.3207, 0.1929, 0.9795], ["O", 0.8233, 0.0852, 0.3415], ["Hf", 0.9096, 0.5769, 0.7106], ["Hf", 0.9641, 0.7957, 0.4673], ["Y", 0.8342, 0.2423, 0.7302], ["Hf", 0.1308, 0.0055, 0.2399], ["N", 0.3646, 0.8359, 0.6057], ["O", 0.1284, 0.1885, 0.2574], ["O", 0.9303, 0.0295, 0.7698], ["O", 0.6041, 0.6563, 0.5532], ["Hf", 0.421, 0.6727, 0.5193], ["O", 0.8512, 0.9098, 0.9475], ["O", 0.1956, 0.086, 0.6452], ["Y", 0.8092, 0.9397, 0.2029], ["Hf", 0.1256, 0.3623, 0.2025], ["O", 0.2248, 0.4012, 0.361]]}, "structure_after_r2scan": {"lattice_angstrom": [[10.912, -0.076, 0.114], [-0.076, 11.193, 0.296], [0.114, 0.296, 10.748]], "sites_fractional": [["O", 0.0943, 0.0321, 0.4341], ["O", 0.6365, 0.8681, 0.6628], ["O", 0.4774, 0.1886, 0.0809], ["O", 0.5186, 0.773, 0.3553], ["Hf", 0.6627, 0.8279, 0.4821], ["N", 0.688, 0.2963, 0.9293], ["O", 0.0104, 0.6923, 0.0211], ["O", 0.8703, 0.6567, 0.5384], ["N", 0.4982, 0.2903, 0.5729], ["Hf", 0.3325, 0.2103, 0.6626], ["Hf", 0.3364, 0.4559, 0.7556], ["O", 0.7227, 0.4835, 0.3974], ["O", 0.6178, 0.9065, 0.8867], ["Hf", 0.6188, 0.443, 0.5626], ["O", 0.4844, 0.4315, 0.9749], ["O", 0.7355, 0.2744, 0.5337], ["Hf", 0.2783, 0.9769, 0.504], ["O", 0.8419, 0.725, 0.7889], ["O", 0.9702, 0.0348, 0.1289], ["O", 0.895, 0.6102, 0.2289], ["Hf", 0.1853, 0.5213, 0.5041], ["Y", 0.1179, 0.236, 0.4664], ["O", 0.6726, 0.7575, 0.1275], ["Hf", 0.28, 0.9137, 0.9749], ["O", 0.6305, 0.6505, 0.9044], ["Hf", 0.5982, 0.1399, 0.5455], ["Hf", 0.8632, 0.3265, 0.9977], ["Y", 0.5061, 0.0554, 0.2531], ["N", 0.1689, 0.5475, 0.1413], ["O", 0.754, 0.4539, 0.6968], ["Y", 0.6019, 0.1012, 0.9412], ["N", 0.1189, 0.8457, 0.5825], ["O", 0.1335, 0.9019, 0.8573], ["Hf", 0.7886, 0.2493, 0.3465], ["Hf", 0.3566, 0.7952, 0.2513], ["O", 0.5912, 0.9922, 0.4333], ["Hf", 0.3491, 0.5026, 0.0818], ["Hf", 0.2186, 0.7592, 0.7236], ["Hf", 0.415, 0.3329, 0.3965], ["Y", 0.6064, 0.5982, 0.2598], ["O", 0.4375, 0.6578, 0.1305], ["Hf", 0.0705, 0.691, 0.1969], ["N", 0.19, 0.064, 0.0391], ["O", 0.0606, 0.6384, 0.3915], ["Hf", 0.9016, 0.5278, 0.4022], ["Hf", 0.4749, 0.9155, 0.7427], ["Hf", 0.0039, 0.0207, 0.9483], ["Hf", 0.5352, 0.7705, 0.9983], ["N", 0.3202, 0.2818, 0.8281], ["O", 0.0382, 0.3744, 0.0417], ["O", 0.4662, 0.4326, 0.2231], ["O", 0.9613, 0.3627, 0.3451], ["N", 0.2834, 0.6043, 0.638], ["O", 0.2963, 0.6658, 0.3814], ["O", 0.7977, 0.814, 0.3634], ["O", 0.8669, 0.9023, 0.5807], ["N", 0.3757, 0.7946, 0.8626], ["N", 0.3067, 0.9566, 0.3169], ["O", 0.0765, 0.6256, 0.7776], ["O", 0.4391, 0.8988, 0.101], ["Hf", 0.6399, 0.4736, 0.8702], ["Hf", 0.7838, 0.8883, 0.7793], ["O", 0.211, 0.8098, 0.1294], ["O", 0.3202, 0.175, 0.4395], ["Hf", 0.5959, 0.3329, 0.1286], ["N", 0.2514, 0.3664, 0.5985], ["O", 0.9366, 0.1939, 0.9062], ["Y", 0.8108, 0.6641, 0.0146], ["O", 0.6811, 0.4997, 0.0975], ["O", 0.0251, 0.8544, 0.2833], ["O", 0.4059, 0.0441, 0.8801], ["O", 0.9615, 0.178, 0.5828], ["O", 0.4352, 0.0564, 0.6185], ["O", 0.4721, 0.5021, 0.451], ["O", 0.0097, 0.4761, 0.5695], ["O", 0.5174, 0.4851, 0.7255], ["O", 0.2742, 0.3307, 0.1091], ["O", 0.7828, 0.2971, 0.1652], ["O", 0.2607, 0.5263, 0.9088], ["Hf", 0.0204, 0.0079, 0.6211], ["Hf", 0.0763, 0.5425, 0.9568], ["O", 0.6721, 0.1047, 0.7208], ["N", 0.5818, 0.2407, 0.3253], ["O", 0.6586, 0.0391, 0.1239], ["N", 0.8816, 0.4955, 0.9011], ["Hf", 0.3144, 0.1986, 0.9941], ["O", 0.8218, 0.0879, 0.3396], ["Hf", 0.9085, 0.5763, 0.7139], ["Hf", 0.9716, 0.7984, 0.4614], ["Y", 0.8292, 0.2304, 0.7185], ["Hf", 0.125, 0.0198, 0.2375], ["N", 0.3702, 0.8341, 0.6031], ["O", 0.1199, 0.1956, 0.2614], ["O", 0.9143, 0.0222, 0.7741], ["O", 0.6079, 0.6584, 0.5451], ["Hf", 0.4236, 0.6763, 0.5185], ["O", 0.8566, 0.8978, 0.9703], ["O", 0.1904, 0.0908, 0.6409], ["Y", 0.8071, 0.9368, 0.1926], ["Hf", 0.1167, 0.3693, 0.2071], ["O", 0.2249, 0.4037, 0.3601]]}, "run_times": ["r²SCAN and HSE06 on the channel's crystal in our DFT code (4 atoms): 11 s on 16 vCPUs (Intel Xeon).", "melt, quench and vibrations of the glass with PET-MAD, 6 runs (101 atoms): 1,137 to 1,659 s each on 4 vCPUs (AMD EPYC, Intel Xeon).", "r²SCAN relaxation of the glass in our DFT code, 6 runs (101 atoms): 248 to 1,466 s each on 16 vCPUs (Intel Xeon).", "levels of the glass in our DFT code, once with HSE06 and twice with dielectric-dependent PBE0, 6 runs (101 atoms): 626 to 1,851 s each on 16 vCPUs (Intel Xeon).", "melt and quench of the insulator on the channel with PET-MAD, 10 runs (285 atoms): 1,179 to 1,441 s each on 16 vCPUs (AMD EPYC, Intel Xeon).", "r²SCAN relaxation of the stack in our DFT code, 10 runs (375 atoms): 516 to 1,378 s each on 16 vCPUs (Intel Xeon)."]}